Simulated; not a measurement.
{"kind": "the pinning of a ferroelectric domain wall by a point defect", "material": "HfO₂", "phase": "the polar orthorhombic phase (Pca2₁), with its long axis a, its polar and spacer layers of oxygen stacked along b, and its polar axis c. Its non-polar parent is taken as the cubic fluorite", "condition": "on its own relaxed lattice", "wall": "180° wall on (100), with the tetragonal pattern reversed and the polar layers in register", "domains": "B is A under the operation (a,b,−c) about a cation's site of the cubic fluorite. The tetragonal pattern is the oxygen columns' alternating shift along a.", "route": "As the wall moves, the threefold oxygens pass through the cations' plane, into the next tetrahedron along c.", "defect": "H in place of O, with a charge of +1", "site": "at (0.25, 0.75, 0.25) of the non-polar parent's cell. The oxygen's site has 3 cation neighbours in A and 3 in B", "method": "Plane-wave PAW DFT at 0 K, with no applied field and no zero-point energy, in our DFT code, whose builds are named with the runs below. The main method is r²SCAN+rVV10, on whose forces the structures were relaxed. The periodic cell has 192 sites and two walls, and is 42 Å long. Its vectors are held at the clean cell's, midway through a step. The defect repeats every 7.1 Å along the wall, one to 51 Å², and every energy is for that area. A uniform background balances its charge, with no correction. Its images make a charged sheet, whose field can attract a wall that is more polarisable than a domain. One wall was put at 6 places, 2.6 Å apart. At each, the defect began on its own site, wherever the switching had carried that, and its diffusion wasn't searched. Deep in a domain the defect lies 11.8 Å or more from either wall. Each time DFT relaxed it, the learned potential PET-MAD then relaxed 11 shaken copies, and DFT tried the lowest other forms that it found, and those from the wall's other places, if any. PET-MAD also relaxed up to 12 starts each time with one nearby oxygen moved by about 1 Å. DFT tried up to three low forms from those, and any like forms from the other places, short of a hop, which lowered none of the structures. Switching carries the defect along, and a wall that leaves it behind wasn't calculated. A wall's stated distance leaves out any slide or lean of under a fifth of a step. At its lowest place, the host's moves and any empty site count from a clean cell whose wall lies only about there, which can shift them by 0.1 Å or more. A climbing elastic band joins each place to the next. It began on the clean wall's path, and on another too where PET-MAD found a lower one from other orders of the moving rows. The values in r²SCAN, PBEsol, LDA and HSE06 are single points on the main method's structures, stretched to each one's own lattice, which tend to agree better than separate relaxations would. Our DFT code's energies are on a shifted 2×2×1 k-mesh, at a cutoff of 540 eV (510 in HSE06). Its search for lower electronic states was on for each of those points, which were closed shells, without spin.", "numerical_checks": "For 55 cases in AlN, GaN and ZnO, a cell of 1.5 or 2 times the area, with longer columns, changed 54 bindings by 0.012 eV on average (7% of their mean size, and 0.15 eV at most, though some under 0.04 eV rose by half or more), and one by 0.22 eV, or 46% (GaN's N vacancy with a charge of +3, which took another form in the wider cell). But the barrier through the defect, less the clean wall's, fell in 46 of the 47 that have one, on average by about 100% of its mean size, and in nine enough to change its sign. For three defects in PbTiO₃, at 2.25 times the area, those two changes were 27% and 87%. For six at HfO₂'s Pbca wall, at twice the area, they were 7% and 104%, and for a charged vacancy the second changed sign. At another of HfO₂'s (010) walls three bindings fell by 8 to 38%, most for a charged vacancy that had held the wall partway through a step. So barriers, and such bindings, hold only for the cell that is named. Other walls of fluorites, and the niobates, hadn't been compared so. In 16 cases VASP's bindings on the same structures differed by 4% on average. Three times as many shaken copies changed none of 15 defects in AlN, HfO₂ and PbTiO₃ by over 1 meV, but shakes can miss a lower form altogether. Only fluorites can have had such starts, and the method says if they did. ", "series": ["The 180° wall on (100), with the tetragonal pattern reversed and the polar layers in register, moving so that the threefold oxygens pass through the cations' plane, into the next tetrahedron along c, in HfO₂, on its own relaxed lattice, with a defect at (0.25, 0.75, 0.25) of the non-polar parent's cell, in a supercell of 192 sites, changing the defect", "The 180° wall on (100), with the tetragonal pattern reversed and the polar layers in register, moving so that the threefold oxygens pass through the cations' plane, into the next tetrahedron along c, with H in place of O, with a charge of +1, at (0.25, 0.75, 0.25) of the non-polar parent's cell, in a supercell of 192 sites, changing the crystal"], "lab_check": "No measured wall energy, barrier or binding energy was found for HfO₂ or ZrO₂, so these values are unchecked. Of the first twelve 180° walls calculated in Hf₀.₅Zr₀.₅O₂, the main method's lowest is the one that is locally Pbca, which is the one that has been imaged (PMC8814215). That is a weak test, since earlier calculations agree. A preprint's line scans find more La at two of HfO₂'s walls than in the domains (arXiv:2603.15041), and our mark, set beforehand, was that La paired with a vacancy binds by over 0.05 eV at more than half of the walls. It does so at four of the six that were calculated, one of them by only 0.07 eV, and the other two give no binding, since the vacancy hops. That too is weak, as it tests only a sign, and our rule for telling a hop was settled after those runs.", "doubts": ["Some of these results are doubtful; see the notes after them."], "frame": "The wall lies in the xy plane, with the domain A above it and B below, and a step moves it upwards, so that B grows. From the non-polar parent, A's cations are shifted against its anions towards +x, and B's towards −x, and at a 90° wall both towards +z as well. A row is a line of atoms along x.", "meanings": "The binding energy is how far the lowest of the wall's places lies below the defect deep in the domain that it prefers. It's about zero or negative for a defect that repels the wall. It's counted from the named site, and another may be far lower even in a domain. The highest climb is the largest rise from any place to a later one as the wall passes, where steps beyond those calculated are taken to have the clean barrier.", "binding_energy_eV": {"r²SCAN+rVV10": 0.411, "r²SCAN": 0.431, "PBEsol": 0.391, "LDA": 0.384, "HSE06": 0.45}, "energy_deep_in_B_less_that_deep_in_A_eV": {"r²SCAN+rVV10": 0.0, "r²SCAN": 0.003, "PBEsol": 0.002, "LDA": 0.0, "HSE06": 0.005}, "clean_wall's_barrier_eV": {"r²SCAN+rVV10": 0.097, "r²SCAN": 0.09, "PBEsol": 0.103, "LDA": 0.124, "HSE06": 0.097}, "highest_climb_to_pass_the_defect_upwards_and_downwards_eV": {"r²SCAN+rVV10": [0.532, 0.522], "r²SCAN": [0.544, 0.537], "PBEsol": [0.519, 0.508], "LDA": [0.534, 0.519], "HSE06": [0.572, 0.567]}, "agreement": "The methods agree on the sign of the defect's binding energy to the wall, and span 15% of the largest value. The methods agree on the sign of the highest climb to pass the defect, in the harder direction, less the clean wall's barrier, and span 13% of the largest value.", "as_the_wall_passes": {"states": ["defect deep in A", "wall 5.2 Å below the defect", "top of band 1", "wall 2.6 Å below the defect", "top of band 2", "wall 0.0 Å above the defect", "top of band 3", "wall 0.9 Å above the defect", "top of band 4", "wall 5.2 Å above the defect", "top of band 5", "wall 7.8 Å above the defect", "defect deep in B"], "energies_eV": {"r²SCAN+rVV10": [0.0, -0.006, 0.111, -0.019, 0.073, -0.411, -0.386, -0.388, 0.09, 0.048, 0.121, 0.013, 0.0], "r²SCAN": [0.0, -0.005, 0.106, -0.017, 0.06, -0.431, -0.41, -0.416, 0.081, 0.046, 0.113, 0.014, 0.003], "PBEsol": [0.0, -0.006, 0.117, -0.022, 0.069, -0.391, -0.363, -0.368, 0.089, 0.051, 0.128, 0.015, 0.002], "LDA": [0.0, -0.007, 0.135, -0.025, 0.092, -0.384, -0.348, -0.351, 0.104, 0.055, 0.15, 0.016, 0.0], "HSE06": [0.0, -0.004, 0.117, -0.017, 0.062, -0.45, -0.426, -0.438, 0.087, 0.05, 0.123, 0.016, 0.005]}}, "in_r²SCAN+rVV10": {"clean_wall_energy_mJ_per_m2": 268, "single_domain": {"lattice_Å": {"a": 5.231, "b": 5.018, "c": 5.043}, "change_of_polarisation_as_the_wall_passes_by_Berry_phases_µC_per_cm2": 136.1}, "deep_in_A": {"H in place of O": {"distances_to_the_nearest_counter_ions_Å": [2.08, 2.2, 2.26, 3.23], "Bader_charge": -0.65}, "furthest_move_of_a_host_atom": "O, by 0.12 Å"}, "deep_in_B": {"H in place of O": {"distances_to_the_nearest_counter_ions_Å": [2.08, 2.21, 2.26, 3.23], "Bader_charge": -0.65}, "furthest_move_of_a_host_atom": "O, by 0.12 Å"}, "at_the_lowest_of_the_wall's_places": {"H in place of O": {"distances_to_the_nearest_counter_ions_Å": [2.04, 2.07, 2.68, 2.89], "Bader_charge": -0.63}, "furthest_move_of_a_host_atom": "O, by 0.23 Å"}}, "from_the_last_filled_level_to_the_first_empty_one_on_the_k-mesh_deep_in_A_deep_in_B_and_at_the_lowest_place_eV": {"about": "The charged sheet bends the bands across this cell, which can narrow these by 1 eV or more, and in a squat cell its images can widen them. So they're neither the crystal's gap nor a lone defect's level.", "r²SCAN+rVV10": [3.89, 3.99, 4.18], "HSE06": [4.92, 5.03, 5.19], "with_the_walls_and_no_defect": {"r²SCAN+rVV10": 4.75, "HSE06": 5.88}}, "structure_in_r²SCAN+rVV10": {"about": "The atoms within 3.9 Å of the defect at the lowest of the wall's places, in Å from it.", "atoms": ["H 0.000 0.000 0.000", "Hf -0.135 -1.856 0.829", "Hf 0.083 0.932 -1.849", "O 2.031 0.018 -1.298", "O -2.048 -0.877 1.195", "O -1.300 2.077 -0.659", "O 0.534 -0.800 2.450", "Hf 2.457 0.950 0.485", "O -0.537 -0.855 -2.518", "O 1.211 2.423 -0.648", "O 1.151 1.786 1.846", "O 1.215 -2.534 -0.639", "Hf -2.707 0.895 0.476", "O -1.379 1.870 1.985", "O -2.893 0.048 -1.399", "O -1.296 -2.899 -0.690", "O 2.959 -0.872 1.205", "Hf -0.138 3.230 0.797", "Hf -0.125 0.898 3.409", "Hf -2.469 -1.778 -2.144", "Hf 2.560 -1.776 -2.132", "O 1.139 -3.208 1.903"]}, "notes_on_the_results": {"doubts": ["At 1 of its places the flat wall was no minimum, and all or part of it moved with no barrier."]}, "run_times": ["r²SCAN+rVV10 relaxation of the unit cell in our DFT code, with starts or steps proposed by the learned potential PET-MAD, and its Berry phases (12 atoms): 73 s on 8 vCPUs (AMD EPYC).", "r²SCAN+rVV10 relaxations and elastic bands of a clean wall in our DFT code, with starts or steps proposed by the learned potential PET-MAD (96 atoms): 1,931 s on 8 vCPUs (AMD EPYC).", "r²SCAN+rVV10 single points in our DFT code, with a search for lower electronic states (96 atoms): 954 s on 8 vCPUs (AMD EPYC).", "r²SCAN+rVV10 relaxations and elastic bands of the clean wall in the defect's cell, in our DFT code, with starts or steps proposed by the learned potential PET-MAD (192 atoms): 2,864 s on 32 vCPUs (AMD EPYC).", "r²SCAN+rVV10 relaxations of the defect with the wall at one place, in our DFT code, with starts or steps proposed by the learned potential PET-MAD, 8 runs (192 atoms): 314 to 817 s each on 16 vCPUs (AMD EPYC, Intel Xeon).", "r²SCAN+rVV10 relaxations in our DFT code, where the defect's forms at the wall's places differed, from each other's (192 atoms): 1,460 s on 16 vCPUs (Intel Xeon).", "a search by the learned potential PET-MAD for forms of the defect with one anion moved far, and r²SCAN+rVV10 relaxations in our DFT code of any low ones, 8 runs (192 atoms): 117 to 397 s each on 16 vCPUs (AMD EPYC, Intel Xeon).", "r²SCAN+rVV10 elastic bands of one step of the wall, in our DFT code, with starts or steps proposed by the learned potential PET-MAD, 5 runs (192 atoms): 1,906 to 4,695 s each on 16 vCPUs (Intel Xeon).", "r²SCAN+rVV10 single points in our DFT code, with a search for lower electronic states, 2 runs (192 atoms): 1,357 to 9,477 s each on 16 vCPUs (AMD EPYC, Intel Xeon).", "r²SCAN relaxation of the unit cell in our DFT code, with starts or steps proposed by the learned potential PET-MAD, and its Berry phases (12 atoms): 61 s on 8 vCPUs (AMD EPYC).", "r²SCAN single points in our DFT code, with a search for lower electronic states, 2 runs (192 atoms): 1,471 to 3,544 s each on 16 vCPUs (AMD EPYC).", "PBEsol relaxation of the unit cell in our DFT code, with starts or steps proposed by the learned potential PET-MAD, and its Berry phases (12 atoms): 63 s on 8 vCPUs (AMD EPYC).", "PBEsol single points in our DFT code, with a search for lower electronic states, 2 runs (192 atoms): 311 to 991 s each on 16 vCPUs (AMD EPYC, Intel Xeon).", "LDA relaxation of the unit cell in our DFT code, with starts or steps proposed by the learned potential PET-MAD, and its Berry phases (12 atoms): 55 s on 8 vCPUs (AMD EPYC).", "LDA single points in our DFT code, with a search for lower electronic states, 2 runs (192 atoms): 309 to 620 s each on 16 vCPUs (AMD EPYC).", "HSE06 relaxation of the unit cell in our DFT code, with starts or steps proposed by the learned potential PET-MAD (12 atoms): 63 s on 8 vCPUs (AMD EPYC).", "HSE06 single points in our DFT code, with a search for lower electronic states (192 atoms): 183 s on one H200.", "HSE06 single points in our DFT code, with a search for lower electronic states (192 atoms): 9,035 s on 32 vCPUs (AMD EPYC)."]}